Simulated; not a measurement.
{"formula": "CoTiO3", "space_group": "R-3", "property": "relaxed structure and ground state", "method": {"name": "revPBE", "program": "dft", "in_general": "The crystal is relaxed with density functional theory in a plane-wave PAW code, using revPBE, a GGA functional, with spin. DFT starts from a learned potential's guess (PET-MAD or PET-OMat) where that lies near the starting structure, and from the starting structure too where the guess goes far. A few collinear magnetic orders are tried wherever a moment survives, and the relaxation keeps the starting symmetry unless such an order lowers it. All this is at 0 K, for perfectly ordered crystals, without zero-point energy, spin–orbit coupling, a Hubbard U or long-range dispersion forces."}, "values": {"volume_Å3_per_atom": 10.61, "density_g_per_cm3": 4.85, "formation_energy_eV_per_atom": -1.945, "band_gap_eV": 0.32, "least_direct_gap_eV": 0.4, "magnetic_order": "antiferromagnetic", "net_spin_moment_μB_per_formula_unit": 0.0, "largest_atomic_spin_moment_μB": 2.45}, "structure": {"cell": {"a": 5.103, "c": 14.115}, "sites": [["Co", "6c", 0, 0, 0.1465], ["Ti", "6c", 0, 0, 0.3555], ["O", "18f", 0.0171, 0.3672, 0.9205]], "relaxed_in": "revPBE", "starting_structure": "a measured one from the Crystallography Open Database", "before_relaxation": {"space_group": "R-3", "cell": {"a": 5.065, "c": 13.92}, "sites": [["Co", "6c", 0, 0, 0.1451], ["Ti", "6c", 0, 0, 0.3535], ["O", "18f", 0.0203, 0.3777, 0.9217]]}}, "measured": ["Measured at an unlisted temperature: a = 5.065 Å and c = 13.920 Å (Newnham et al., Acta Crystallographica 17, 240, 1964; COD 2310633). The relaxed volume is 2.9% larger. In the measured cell, the relaxed fractional coordinates put every atom within 0.05 Å of its measured place."], "notes_on_the_results": {"notes": ["Relaxed CoTiO₃: space group R-3, 10 atoms in the primitive cell, 10.61 Å³ per atom, 4.85 g/cm³", "Neighbours: Co has 6 O (3 at 2.06 and 3 at 2.18 Å) [CoO₆ octahedron, angles 77 to 101°]. Ti has 6 O (3 at 1.89 and 3 at 2.13 Å) [TiO₆ octahedron, uneven bonds, angles 80 to 103°]. O has 2 Ti at 1.89 and 2.13 Å and 2 Co at 2.06 and 2.18 Å. The shortest Co–Ti distance is 2.95 Å, Co–Co 3.00 Å and Ti–Ti 3.01 Å.", "Formation energy: −1.945 eV per atom, from ferromagnetic hcp Co (space group P6_3/mmc), hcp Ti (space group P6_3/mmc) and O₂ molecules.", "Magnetism: antiferromagnetic, with no net moment. Spins are parallel out to 3.00 Å, and opposed in all of the Co–Co pairs at 4.13 Å and in none at 5.10 Å. The spins form alternating (001) layers, 4.7 Å apart. The moments within atomic spheres, whose radii are about 0.4 of each atom's shortest bond and so grow with it, are Co ±2.45, Ti ±0.05, O ±0.08 μB.", "This is the lowest state found from nine collinear starts. On the structure relaxed from parallel spins, rougher runs with fewer k-points give the states these energies in meV per Co, by the share of Co–Co pairs that are opposed: this order (none at 3.00 Å and all at 4.13 Å), −5.5; parallel, 0; 1/3 at 3.00 Å and none at 4.13 Å, +12.9; 1/3 at 3.00 Å and all at 4.13 Å, +14.4; all at 3.00 Å and all at 4.13 Å, +47. With the full k-points, and relaxed only where that promised a gain, this state lies 5.5 meV per Co below parallel spins. Relaxing this order promised next to no gain, so its structure is the one to which the parallel start relaxed. The list leaves out further states, from +29 up.", "Band gap (revPBE): 0.32 eV, indirect. The least direct gap is 0.40 eV. That is in the zone of the magnetic cell, which is twice as large as the crystal's primitive cell and folds its bands."]}, "run_times": {"this_calculation": ["revPBE single point, 9 runs: from 1 s (10 atoms, 5×5×5 k-mesh, light settings) to 25 s (10 atoms, 5×5×5 k-mesh, spin-polarised, light settings) on 4 vCPUs, summing to 1.7 min.", "revPBE single point, 5 runs (20 atoms, spin-polarised): from 6 s to 16 s (both of those: 64 k-points, light settings) on 16 vCPUs (Intel Xeon), summing to 55 s.", "revPBE relaxation (10 atoms, 432 k-points, spin-polarised, 9 steps): 2.2 min on 16 vCPUs (Intel Xeon).", "revPBE single point with band energies, 2 runs (20 atoms, 256 k-points, spin-polarised): 32 s (bands at 26 k-points) and 48 s (bands at 119 k-points) on 16 vCPUs (Intel Xeon).", "Together these used 78 vCPU-minutes."]}}